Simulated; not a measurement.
{"formula": "K2TlZn2F7", "space_group": "I4/mmm", "property": "orbital make-up of the electronic states", "method": {"name": "r²SCAN, with Löwdin's projections of the states", "program": "our DFT code", "known_error": "In our tests on 61 crystals, our DFT code and VASP agreed within 0.05 eV on a centre and 1 point on a share nine times in ten, but another choice of orbitals often changes a share by 10 to 60% of itself, and typically moves a centre by 0.1 eV, or by 0.3 for an early metal's d and 0.7 for a metal's p."}, "notes": ["Our DFT code projects the states on free atoms' orbitals, made orthogonal by Löwdin's method, and our own script averages over energy, so counts and shares are approximate.", "A shell's centre is the mean energy of the middle 80% of its filled states, over all its element's atoms, and its marks are the means around their 10% and 90% points. Its count includes its share of the bonds, so a formally empty shell has one too.", "What a shell has below the lowest energy that is counted, as in the 2s bands of N, O and F, is left out, so its count can be short.", "In our tests against measurement (in arXiv:1505.05245 and arXiv:2007.11150), r²SCAN put the d states of Zn and Cd 1.6 to 3.2 eV too high.", "Energies are from the valence-band top, and states are counted down to −12 eV, or −17 for K 3p, Tl 6s and Zn 3d. A shell may have gaps between its marks, so its centre is a mean and needn't be a level. Weight in a distant band can pull a mark far out, and the centre too.", "The shares of the highest filled and the lowest empty state are means over any states that are degenerate with them. Those within 0.3 eV can differ, since a flatter band nearby can outweigh that state.", "These states are calculated without spin–orbit coupling, which would split Tl 6p.", "The remaining notes are on the crystal's structure and ground state.", "Without spin–orbit coupling, the gap in r²SCAN of a halide of Tl or Pb is typically about 10% too narrow."], "caution": "Some of these results are doubtful; see the notes after them.", "structure": {"cell": {"a": 4.084, "c": 21.274}, "sites": [["K", "4e", 0, 0, 0.1854], ["Tl", "2a", 0, 0, 0], ["Zn", "4e", 0, 0, 0.4022], ["F", "2b", 0, 0, 0.5], ["F", "4e", 0, 0, 0.3081], ["F", "8g", 0, 0.5, 0.0984]], "relaxed_in": "r²SCAN", "starting_structure": "a calculated one from the Alexandria database"}, "values": {"filled_shells": {"K 3p": {"electrons_per_atom": 6.0, "centre_eV": -11.18, "lower_mark_eV": -11.3, "upper_mark_eV": -11.1}, "Tl 6s": {"electrons_per_atom": 1.9, "centre_eV": -1.84, "lower_mark_eV": -5.1, "upper_mark_eV": -0.2}, "Tl 6p": {"electrons_per_atom": 0.5, "centre_eV": -3.51, "lower_mark_eV": -5.0, "upper_mark_eV": -2.2}, "Zn 3d": {"electrons_per_atom": 10.0, "centre_eV": -3.72, "lower_mark_eV": -5.2, "upper_mark_eV": -1.7}, "F 2p": {"electrons_per_atom": 5.8, "centre_eV": -2.89, "lower_mark_eV": -5.2, "upper_mark_eV": -1.5}}, "shares_within_0.3_eV_of_the_valence_band_top_percent": {"Tl 6s": 58, "F 2p": 40, "Zn 3d": 1, "Tl 6p": 1, "the rest": 1}, "shares_within_0.3_eV_of_the_conduction_band_bottom_percent": {"Tl 6p": 28, "F 2p": 8, "Tl 6s": 1, "the rest": 64}, "shares_of_the_highest_filled_state_percent": {"Tl 6s": 57, "F 2p": 41, "Zn 3d": 1, "the rest": 1}, "shares_of_the_lowest_empty_state_percent": {"Tl 6p": 27, "F 2p": 7, "the rest": 65}}, "ground_state": {"method": "r²SCAN", "program": "our DFT code", "energy_above_hull_meV_per_atom": 22, "magnetic_order": "none"}, "notes_on_the_results": {"notes": ["The highest energy at which K 3p holds most of the states is −11.06 eV, and the next band begins 2.15 eV above that.", "The rest of the states lies in shells that aren't named, such as most elements' outer s, or in no orbital, as between the atoms. At the conduction-band bottom it is so large that the named shells are a poor description. Most metals' empty p shells aren't projected on, so their neighbours' counts and shares take in part of that weight."]}, "run_times": {"this_property": ["Our DFT code, r²SCAN single point with density of states (12 atoms, 6×6×6 k-mesh, 14×14×14 k-mesh for the density of states): 14 s on 16 vCPUs (Intel Xeon)."]}}